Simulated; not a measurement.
{"formula": "SrCuScSe2S", "space_group": "Cmcm", "property": "lattice thermal conductivity", "of": {"temperature_K": 300}, "method": {"name": "the phonons' Boltzmann equation with three-phonon, four-phonon and isotope scattering, and wave-like tunnelling between branches, on forces from r²SCAN", "program": "The DFT code, phono3py 4.13 and FourPhonon 1.3, with our own scripts for the force constants", "known_error": "In our test of r²SCAN near 300 K on 44 crystals that are bonded in three dimensions, it lay typically 13% above single crystals' measured values and 50% above polycrystals', and one in ten was off by a factor of 2."}, "notes": ["The crystal is taken as perfectly ordered, and any mixing of its elements on one kind of site, as in a solid solution, would usually lower the conductivity, and greatly if their masses differ widely.", "The conductivity is a mean over directions, for the perfect lattice as it is at 0 K, whether or not that survives to this temperature.", "The force constants were fitted to the forces in 118 randomly displaced supercells, with Born charges found by perturbation theory with r²SCAN.", "The strongest bonds set the cubic forces' share, which says little of a loosely held atom.", "The carriers' medians are weighted by the heat that each mode carries, and that of the free path needn't be the product of the other two. These medians follow whichever modes still carry the heat, so more scattering can raise them.", "The carriers' speed along a direction is only its part that way, and the figures that name no direction are of the mean.", "Branches are counted from the lowest at each wavevector.", "The phonons' mesh has 750 wavevectors, and a listed mode's share of the heat is that of all its equivalent wavevectors together. The modes nearest Γ also stand for the longer waves that the mesh misses, so their shares, and those of the lowest frequencies, depend on the mesh.", "Tunnelling between branches is in the conductivity, and is left out of the shares of the heat and of the medians.", "Wavevectors q are in the reciprocal axes of the conventional cell.", "The remaining notes are on the crystal's structure and ground state.", "r²SCAN puts Cu's and Ag's filled d levels too high, so such a compound's gap is typically 0.6 to 1.1 eV too narrow, and can close."], "values": {"conductivity_W_per_m_K": 3.0, "conductivity_by_axis_W_per_m_K": {"a": 4.3, "b": 1.9, "c": 2.8}, "isotopically_pure_conductivity_W_per_m_K": 3.0, "conductivity_in_100_nm_grains_W_per_m_K": 2.3, "conductivity_by_axis_within_one_100_nm_grain_W_per_m_K": {"a": 3.4, "b": 1.3, "c": 2.2}, "frequency_below_which_heat_is_carried_in_100_nm_grains_cm-1": {"50%": 65, "90%": 192}, "percent_of_heat_by_the_lowest_three_branches_in_100_nm_grains": 53, "lattice_thermal_diffusivity_mm2_per_s": 1.7, "isochoric_heat_capacity_MJ_per_m3_K": 1.81, "heat_carriers": {"median_free_path_nm": 20, "median_speed_km_per_s": 2.3, "median_lifetime_ps": 8.8, "percent_of_heat_capacity_that_carries_half_the_heat": 1.5}, "heat_carriers_along_the_best_direction": {"median_speed_km_per_s": 1.8, "median_lifetime_ps": 7.0, "percent_of_heat_capacity_that_carries_half_the_heat": 1.5}, "heat_carriers_along_the_worst_direction": {"median_speed_km_per_s": 1.9, "median_lifetime_ps": 14, "percent_of_heat_capacity_that_carries_half_the_heat": 0.29}, "frequency_below_which_heat_is_carried_cm-1": {"50%": 56, "90%": 156}, "percent_of_heat_by_frequency_cm-1": {"0 to 25": 13, "25 to 50": 32, "50 to 75": 24, "75 to 100": 9, "100 to 125": 6, "125 to 150": 7, "150 to 175": 3, "175 to 200": 2, "200 to 225": 3, "over 225": 3}, "percent_of_heat_by_branch": {"1": 18, "2": 21, "3": 25, "4": 5, "5": 4, "6": 1, "7 to 36": 27}, "modes_that_carry_the_most_heat": [{"branch": 3, "at": "q = (1/15, 0, 0)", "equivalent_wavevectors": 2, "frequency_cm-1": 29, "speed_km_per_s": 5.0, "lifetime_ps": 44, "percent_of_heat": 3.0}, {"branch": 3, "at": "q = (0, 1/5, 0)", "equivalent_wavevectors": 2, "frequency_cm-1": 22, "speed_km_per_s": 4.4, "lifetime_ps": 69, "percent_of_heat": 3.0}, {"branch": 2, "at": "q = (1/15, 1/5, 0)", "equivalent_wavevectors": 4, "frequency_cm-1": 21, "speed_km_per_s": 2.7, "lifetime_ps": 72, "percent_of_heat": 2.3}, {"branch": 3, "at": "q = (1/15, 1/5, 1/5)", "equivalent_wavevectors": 8, "frequency_cm-1": 46, "speed_km_per_s": 4.2, "lifetime_ps": 12, "percent_of_heat": 1.9}, {"branch": 3, "at": "q = (1/15, 0, 1/5)", "equivalent_wavevectors": 4, "frequency_cm-1": 41, "speed_km_per_s": 4.4, "lifetime_ps": 18, "percent_of_heat": 1.8}, {"branch": 3, "at": "q = (1/15, 1/5, 0)", "equivalent_wavevectors": 4, "frequency_cm-1": 37, "speed_km_per_s": 4.8, "lifetime_ps": 15, "percent_of_heat": 1.5}, {"branch": 3, "at": "q = (0, 0, 1/5)", "equivalent_wavevectors": 2, "frequency_cm-1": 33, "speed_km_per_s": 4.5, "lifetime_ps": 21, "percent_of_heat": 1.4}, {"branch": 1, "at": "q = (1/15, 1/5, 1/5)", "equivalent_wavevectors": 8, "frequency_cm-1": 26, "speed_km_per_s": 2.5, "lifetime_ps": 25, "percent_of_heat": 1.3}], "heat_capacity_weighted_anharmonic_linewidth_percent_of_frequency": 2.4, "cubic_forces_at_classical_thermal_displacements_percent_of_harmonic": 20, "four_phonon_percent_of_heat_carrying_phonons_scattering": 10, "tunnelling_percent_of_conductivity": 6}, "structure": {"cell": {"a": 3.935, "b": 13.292, "c": 9.914}, "sites": [["Sr", "4c", 0, 0.2606, 0.25], ["Cu", "4c", 0, 0.5253, 0.25], ["Sc", "4a", 0, 0, 0], ["Se", "8f", 0, 0.3635, 0.5564], ["S", "4c", 0, 0.9319, 0.25]], "relaxed_in": "r²SCAN", "starting_structure": "a calculated one from the Open Quantum Materials Database"}, "ground_state": {"method": "r²SCAN", "program": "dft", "energy_above_hull_meV_per_atom": 0, "magnetic_order": "none"}, "notes_on_the_results": {"notes": ["The conductivity would be 12% higher without four-phonon scattering, and 1% lower in the relaxation-time approximation.", "Our own correction for the longest sound waves, which phono3py's mesh samples poorly, gives 10% of the conductivity.", "The grains' walls are taken to scatter every phonon. The conductivity in grains includes 0.19 W/(m K) of tunnelling, which was calculated again with the walls' scattering added to the modes' widths. The values by axis within one grain include tunnelling.", "Tunnelling isn't calculated again for the mean values without four-phonon scattering and with one isotope of each element, but is held at 0.19 W/(m K).", "By the fitted force constants, the lowest optical mode at Γ is 71 cm⁻¹, moving the atoms mostly along a, with 50% of its kinetic energy on Cu, 36% on Sr and 11% on S; and the lowest mode of the waves that double the cell, at q = (0, 0, 1/2), is 40 cm⁻¹, moving the atoms mostly along b, with 41% of its kinetic energy on Se, 27% on Sr and 15% on Cu. A mode can be low because its atoms are heavy, so these shares needn't show which atom is held most loosely.", "A separate calculation of its harmonic spectrum, by frozen waves, found no imaginary mode at its own wavevectors."]}, "run_times": {"this_property": ["Drawing of randomly displaced supercells: 2 s on 4 vCPUs (Intel Xeon).", "r²SCAN single point, 104 runs: from 13 s (36 atoms, 10 k-points) to 71 s (60 atoms, 24 k-points) on 16 vCPUs (AMD EPYC), summing to 39 min.", "r²SCAN single point, 18 runs: from 17 s (36 atoms, 2×2×2 k-mesh) to 41 s (48 atoms, 5 k-points) on 4 vCPUs (AMD EPYC), summing to 9.6 min.", "r²SCAN DFPT permittivity and Born charges with their ground state (12 atoms, 96 k-points, further k-points of its own for the field's response): 36 s on 16 vCPUs (AMD EPYC).", "phono3py and FourPhonon, phonon Boltzmann transport with three-phonon scattering and randomly sampled four-phonon processes, after a fit of force constants to given forces (12 atoms, 750 three-phonon q-points): 3.4 min on 16 vCPUs (AMD EPYC).", "Together these used 12 vCPU-hours."]}}